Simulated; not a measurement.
{"step": "TiI* → Ti* + I*", "covered_by": "Si*, 12 in the cell, or 8.8 a nm²", "face": "C54-TiSi₂(111)", "about": "Part of a network of reactions for the thermal atomic layer deposition of TiSi2 on itself. The slab was cut from the crystal at rev-vdW-DF2's lattice (a = 4.805, b = 8.267, c = 8.541 Å), and is 6.9 Å thick, with its lowest 42% of atoms held and Si outermost. In rev-vdW-DF2 it had the lowest surface energy of 26 endings of 9 low-index faces that aren't polar, each in its smallest cell, at chemical potentials midway between those of the film's equilibria with its two neighbouring solids. In rev-vdW-DF2's tests of this slab with Cl, CO and an adatom, a finer k-mesh than the energies' moved an energy of adsorption by up to 0.01 eV (1.1%), a wider cell (where the site was the same) by 0.006 eV (0.5%), and more held layers by 0.04 eV (3.5%), where the percentages are of those energies' mean size. The film is taken to be this form of the crystal, though it may grow in another, or be amorphous.", "method": "Plane-wave PAW DFT in our DFT code. rev-vdW-DF2 made the structures and vibrations, from starts that learned potentials proposed, and r²SCAN+rVV10, optB88-vdW and RPBE are single points on those structures. optB88-vdW is close kin to rev-vdW-DF2, so their agreement shows little. RPBE has no dispersion, so it binds large fragments too weakly, to the slab and to each other. A star marks what is adsorbed. Energies are electronic, with no zero-point energy unless they say so. PET-MAD ran with D3 dispersion. The slab is Ti24Si48, with its lowest 30 atoms held, in a cell of 1.36 nm² by 25 Å, with a dipole correction. Its k-mesh is 2×2 shifted for structures and 3×3 for energies, which are extrapolated from a Gaussian smearing of 0.2 eV. Each energy had a search for lower electronic states. rev-vdW-DF2's also tested for a magnet, and the other methods have spin only where it found one. In a bond or a structure the slab's atoms are marked (s) and the layer's (l), and z is from the slab's highest atom under the layer alone. Atoms count as bonded within 1.22 times the sum of their covalent radii plus 0.1 Å, and hollows of different stacking aren't told apart. Wavenumbers are with the slab held still, so by the reduced mass the stretch of a bond to one of its atoms is too low, by up to about half where that atom is much the lighter. The layer is held still too, so the stretch of a heavy atom's bond to one of its light atoms can be several times too low. The layer serves as the surface. Its atoms stay near their places in the lowest arrangement found in which all touch the slab, and none of the slab's moves by over about 1.8 Å. Each energy is taken against that layer alone. Whatever the equation names is added to the whole layer. Whether such a layer would form, or last at a process's temperature, isn't tested here. Each reactant and product is at its lowest found, in a cell of its own with the whole layer.", "the_layer_alone_in_rev-vdW-DF2": {"copies_by_their_bonds": {"Si to 4 Si and 2 Ti": 6, "Si to 2 Si and 1 Ti": 6}, "contacts_of_bonding_length_between_copies": {"Si–Si": 12}, "it_rebuilds_the_face": "It moves atoms of the slab by up to about 1.2 Å."}, "search": "The learned potential PET-MAD began 18 scans and 40 guesses with the bonds half made, and refined the lowest. DFT tried 2 of its lowest paths, and a lower one may exist. Moves between sites are taken to be faster than the step.", "known_errors": ["Against 15 barriers of small molecules on Ru, Rh, Ir and NiAl, derived from measurements (three are those of functionals that match molecular beams, one of them RPBE), the mean absolute error was 0.41 eV (46% of the mean size) in rev-vdW-DF2, 0.50 (55%) in r²SCAN+rVV10, 0.35 (39%) in optB88-vdW and 0.16 (18%) in RPBE. On average rev-vdW-DF2 put the 7 from the gas 0.56 eV (77%) too low, the 5 splittings on the surface 0.29 eV (31%) too low and the 3 recombinations 0.28 eV (22%) too high. In rev-vdW-DF2, 29 differences between them of over 0.2 eV (0.87 on average) were 58% off, and 86% had the right sign. So rev-vdW-DF2 missed our pass mark (0.2 eV and 25%, with differences under 50% off and 85% right in sign). RPBE met it. Trends between faces are barely tested. No measured case had a halogen, a precursor or a large ligand, or was on Mo or a silicide.", "In all 26 whole reactions that were checked against tabulated enthalpies (of metal halides, carbonyls and RuO₄), all four methods put the way from the gaseous precursor to the film too far uphill, by a mean 1.6 to 1.9 eV a molecule (47% to 57% of the mean size). Their spread doesn't show this error, and how it's shared among the steps is unknown.", "That check is of clean faces. Among spectators only two values were checked, water's binding among O on Ru and CO's barrier to burning among O on Rh (with 0.44 of a layer, against the measured 0.5), and the mean absolute error was 0.18 eV (20% of the mean size) in rev-vdW-DF2, 0.33 (37%) in r²SCAN+rVV10, 0.18 (21%) in optB88-vdW and 0.27 (30%) in RPBE. These are too few for a pass.", "A lower arrangement may exist. A fragment that is no step's reactant has seldom had such a start.", "Of 161 random states and tops on covered faces, a search twice as long from another seed found one lower by over 0.1 eV for 29 (18%), by 1.12 eV at most, and only a higher one for 25. It found one for 1 of the 2 that had none.", "In 14 random cases with no spin in the narrower cells, VASP's r²SCAN+rVV10 gave the saddles' heights over their two ends within 0.008 eV of this program's on average (1.0% of their mean size), and 0.04 eV at worst."], "outcome": "In DFT a rough band between a minimum of the reactants and one of the products showed no saddle above both, so the top is the highest minimum on it.", "top_above_the_reactants_eV": {"covered": {"rev-vdW-DF2": 0.89, "r²SCAN+rVV10": 0.93, "optB88-vdW": 0.92, "RPBE": 0.93, "range": "0.04 eV, 4% of their mean size (0.04 eV without RPBE)"}, "clean": {"rev-vdW-DF2": 0.85, "r²SCAN+rVV10": 0.83, "optB88-vdW": 0.87, "RPBE": 0.84}}, "top_above_the_products_eV": {"covered": {"rev-vdW-DF2": 0.15, "r²SCAN+rVV10": 0.22, "optB88-vdW": 0.12, "RPBE": 0.2, "range": "0.10 eV, 58% of their mean size (0.10 eV without RPBE)"}, "clean": {"rev-vdW-DF2": 0.0, "r²SCAN+rVV10": 0.0, "optB88-vdW": -0.03, "RPBE": -0.12}}, "reaction_energy_eV": {"covered": {"rev-vdW-DF2": 0.74, "r²SCAN+rVV10": 0.71, "optB88-vdW": 0.79, "RPBE": 0.74, "range": "0.08 eV, 11% of their mean size (0.08 eV without RPBE)", "signs": "agree"}, "clean": {"rev-vdW-DF2": 0.85, "r²SCAN+rVV10": 0.83, "optB88-vdW": 0.9, "RPBE": 0.96}}, "rise_of_the_top_from_the_clean_face_eV": {"rev-vdW-DF2": -0.07, "r²SCAN+rVV10": -0.08, "optB88-vdW": 0.0, "RPBE": 0.1, "range": "0.18 eV, of values near zero (0.08 eV without RPBE)", "signs": "differ, but only by RPBE's"}, "rates": {"about": "By transition-state theory, at kT/h over the highest in free energy of the top and the two sides, with no tunnelling, diffusion or count of equivalent paths. Where two fragments meet, a constant is per site, and is to be multiplied by both coverages. The adsorbate's atoms vibrate harmonically on a rigid slab, with imaginary modes and those under 50 cm⁻¹ raised to that, which understates the entropy of what is loosely bound. They leave out the layer's own vibrations and the entropy of its arrangements.", "°C": [200, 300, 400], "forward": {"rev-vdW-DF2_zero_point_change_to_the_top_eV": 0.0, "rev-vdW-DF2_prefactor_over_the_top_at_300_°C_per_s": "1.0e+13", "log10_rate_constant_per_s": {"rev-vdW-DF2": [3.5, 5.2, 6.4], "r²SCAN+rVV10": [3.0, 4.8, 6.1], "optB88-vdW": [3.2, 5.0, 6.2], "RPBE": [3.0, 4.8, 6.1], "range": [0.5, 0.4, 0.3], "range_without_RPBE": [0.5, 0.4, 0.3]}}, "backward": {"rev-vdW-DF2_zero_point_change_to_the_top_eV": 0.0, "rev-vdW-DF2_prefactor_over_the_top_at_300_°C_per_s": "1.5e+13", "log10_rate_constant_per_s": {"rev-vdW-DF2": [11.5, 11.8, 12.1], "r²SCAN+rVV10": [10.7, 11.2, 11.6], "optB88-vdW": [11.8, 12.1, 12.3], "RPBE": [11.0, 11.5, 11.8], "range": [1.1, 0.9, 0.7], "range_without_RPBE": [1.1, 0.9, 0.7]}}}, "in_rev-vdW-DF2": {"apart": {"TiI*": "Ti to 5 Si and 1 Ti", "Ti*": "Ti to 5 Si and 1 Ti", "I*": "I to 1 Si"}, "along_the_path": {"before": {"eV_against_the_top_on_the_structures_mesh": -0.89, "parting_Ti1–I2_Å": 2.59, "bonded": "Ti to 5 Si and 1 Ti"}, "top": {"eV_against_the_top_on_the_structures_mesh": 0.0, "parting_Ti1–I2_Å": 4.37, "bonded": "Ti to 5 Si and 1 Ti; I to 1 Si"}, "after": {"eV_against_the_top_on_the_structures_mesh": 0.0, "parting_Ti1–I2_Å": 4.37, "bonded": "Ti to 5 Si and 1 Ti; I to 1 Si"}}, "at_the_top": {"bonds_to_the_slab_Å": {"Ti1–Si(s)": [2.4, 2.59], "Ti1–Si(l)": [2.46, 2.58, 2.59], "Ti1–Ti(s)": [2.94], "I2–Si(l)": [2.56]}, "bader_charge_e": 0.66, "bader_charges_e": {"Ti1": 1.09, "I2": -0.43}, "work_function_eV": {"the_layer_alone": 5.03, "with_it": 4.99}, "wavenumbers_cm-1": "18 30 118 178 247 277", "structure_Å": "Ti1 0.00 0.00 1.12; I2 1.76 -3.32 3.36; Ti(s) -1.74 0.21 -1.24; Si(s) 0.24 -1.31 -1.10; Si(s) 0.46 2.11 0.07; Si(l) 2.38 0.21 0.51; Si(l) 1.19 -2.30 1.08; Si(l) -1.86 1.78 1.09"}}, "notes": ["Where a top lies below the reactants or the products, the barrier is only the rise to the higher of those."], "notes_on_the_results": {"doubts": ["Another path has a saddle in rev-vdW-DF2, at +0.15 eV from this top."]}, "run_times": ["a search for a fragment's layers with the learned potential PET-MAD (102 atoms): 2,171 s on 16 vCPUs (AMD EPYC).", "anneals by molecular dynamics, and relaxations with a learned potential, and not DFT (84 atoms): 143 s on one shared H100.", "relaxations with a learned potential, and not DFT (84 atoms): 1 s on one shared H100.", "rev-vdW-DF2 relaxation of a slab in our DFT code, 3 runs (84 atoms): 62 to 150 s each on 16 vCPUs (AMD EPYC, Intel Xeon).", "rev-vdW-DF2 single point on a slab in our DFT code, with a search for lower electronic states, 4 runs (84 to 86 atoms): 19 to 446 s each on 16 vCPUs (AMD EPYC).", "a search for a fragment's poses with the learned potential PET-MAD (86 atoms): 172 s on 16 vCPUs (AMD EPYC).", "a search for a step's saddles with the learned potential PET-MAD (86 atoms): 963 s on 16 vCPUs (Intel Xeon).", "rev-vdW-DF2 search for a saddle and its ends in our DFT code, with the learned potential PET-MAD choosing the steps (86 atoms): 1,539 s on 16 vCPUs (AMD EPYC).", "r²SCAN+rVV10 single point on a slab in our DFT code, with a search for lower electronic states, 2 runs (84 to 86 atoms): 125 to 258 s each on 16 vCPUs (AMD EPYC, Intel Xeon).", "optB88-vdW single point on a slab in our DFT code, with a search for lower electronic states, 2 runs (84 to 86 atoms): 71 to 85 s each on 16 vCPUs (Intel Xeon).", "RPBE single point on a slab in our DFT code, with a search for lower electronic states, 2 runs (84 to 86 atoms): 77 to 100 s each on 16 vCPUs (Intel Xeon).", "rev-vdW-DF2 force constants of an adsorbate by finite differences in our DFT code (86 atoms): 660 s on 16 vCPUs (Intel Xeon)."]}